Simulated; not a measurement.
{"formula": "CaCrSi4O10", "space_group": "P4/ncc", "property": "surface energy and band edges", "of": {"face": "(1 0 1)", "terminations": ["Cr (out of CrO), with O (out of SiO4) at 0.71 Å, SiO3 (out of SiO4) at 1.65 Å, 2 O at 1.98 Å, 2 Si at 2.11 Å, O (out of CrO) at 2.25 Å and 2 O at 2.51 Å beneath it as cut", "Cr (out of CrO), with O (out of SiO4) at 0.71 Å, SiO3 (out of SiO4) at 1.65 Å, 2 O at 1.98 Å, 2 Si at 2.11 Å, O (out of CrO) at 2.25 Å and 2 O at 2.51 Å beneath it as cut"]}, "method": {"name": "r²SCAN+U (U = 1 eV on Cr) on a slab", "program": "dft"}, "notes": ["The cut isn't flat, but goes round some atoms.", "The cut breaks 4.8 Ca–O (2.35 to 2.69 Å), 3.2 Cr–O (2.00 Å) and 3.2 Si–O (1.63 to 1.64 Å) bonds per nm², for the two new faces together.", "The slab's two sides end in the same planes, but their atoms may lie differently, so its energy and stress are their means, and any pair of numbers has one for each.", "The slab is bare and stoichiometric. A learned potential (PET-OMat) chose its cut and starting positions, from which r²SCAN+U relaxed it, with its middle held.", "The remaining notes are on the crystal's structure and ground state.", "In our tests on oxides, the gap in r²SCAN with a U missed measured ones by 0.5 eV on average, and was about as often too wide as too narrow.", "r²SCAN+U can choose the wrong magnetic order, or give one to a crystal that really has none."], "caution": "Some of these results are doubtful; see the notes after them.", "structure": {"origin_choice": 2, "cell": {"a": 7.389, "c": 15.155}, "sites": [["Ca", "4b", 0.75, 0.25, 0], ["Cr", "4c", 0.25, 0.25, 0.0795], ["Si", "16g", 0.0022, 0.0781, 0.3526], ["O", "8f", 0.5428, 0.4572, 0.25], ["O", "16g", 0.0004, 0.1457, 0.0815], ["O", "16g", 0.0004, 0.2043, 0.8729]], "relaxed_in": "r²SCAN+U (U = 1 eV on Cr)", "starting_structure": "a measured one from the Crystallography Open Database", "slab": {"atoms": 128, "thickness_A": 13.3, "surface_cell": {"a": 7.39, "b": 16.86, "gamma": 90.0}}}, "values": {"mean_surface_energy_J_per_m2": null, "ionisation_energy_eV": null, "electron_affinity_eV": null}, "ground_state": {"method": "r²SCAN+U", "program": "dft", "energy_above_hull_meV_per_atom": 24, "magnetic_order": "antiferromagnetic", "kind_of_order_is_decided_in_this_method": false}, "notes_on_the_results": {"notes": ["Those differ slightly, which adds to the error of any difference between the runs, and can by itself fail a check.", "More than 3.5 Å below the face, neighbouring atoms move 0.5 Å against each other as the slab relaxes, so it may no longer be a piece of this crystal. So its figures are unreliable, and none is given as a value.", "In the slab, the orbitals that have a U started from the crystal's own filling. The free atoms were slightly shaken. Some or all of the outer Cr ions ended in another filling than the crystal's. The outer ions' other fillings weren't searched, and one may lie lower.", "The remaining notes are on the crystal's structure and ground state.", "The lowest calculated mixture of competing phases rests on the fitted energy of Cr, with which that metal's compounds are usually off by 0.1 eV for each of its atoms, and seldom by over 0.3. Alloys and other metal-rich compounds of Cr are left out in r²SCAN+U, and one of them might lower the mixture.", "The magnetic order is undecided, since the lowest states are too close to rank with confidence.", "The gap depends on the order: in r²SCAN+U and on the same k-points, another state, with a net moment of 2.0 μB per formula unit, has a gap that is 0.14 eV narrower."], "on_the_method": {"known_error": "None applies, since it gives no value."}}, "run_times": {"this_property": ["The learned potential PET-OMat, first guess at the structure, which DFT may not use (64 atoms): 10 s on 4 vCPUs (AMD EPYC).", "The learned potential PET-OMat, screening and relaxations of candidate slabs, 6 runs: from 8 s (at most 96 atoms) to 45 min (at most 200 atoms, 9 faces) on 16 vCPUs, summing to 80 min.", "r²SCAN+U relaxation in a fixed cell, 7 runs (spin-polarised): from 90 s (64 atoms, 18 k-points, 6 steps) to 15 min (192 atoms, 3 k-points, cell with vacuum, 10 steps) on 16 vCPUs (AMD EPYC), summing to 37 min.", "r²SCAN+U single point, 10 runs (spin-polarised): from 23 s (64 atoms, 4 k-points, cell with vacuum) to 10 min (192 atoms, 8 k-points, cell with vacuum) on 16 vCPUs (AMD EPYC), summing to 23 min.", "r²SCAN+U single point with band energies, 2 runs (spin-polarised): 20 s (64 atoms, 8 k-points, bands at 1 k-point) and 5.6 min (128 atoms, 9 k-points, bands at 20 k-points, cell with vacuum) on 16 vCPUs (AMD EPYC).", "HSE06 single point (64 atoms, 8 k-points, spin-polarised): 57 s on 32 vCPUs (AMD EPYC).", "HSE06 single point (64 atoms, 4 k-points, spin-polarised, cell with vacuum): 41 min on 16 vCPUs (AMD EPYC).", "Together these used 51 vCPU-hours.", "These runs were for 3 cuts of its faces together."]}}